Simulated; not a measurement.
{"formula": "MgSnTeO6", "space_group": "P321", "property": "electric field gradients and quadrupole couplings", "method": {"name": "r²SCAN", "program": "dft", "known_error": "In our tests on 74 crystals, 83 quadrupole couplings of various elements lay typically 10% from the measured ones, and within 25% four times in five, though small ones can be far off."}, "notes": ["The gradients are for atoms at rest. Vzz is the tensor's principal value of largest size. A coupling is the size of eQVzz/h, for the isotope's tabulated quadrupole moment Q (Stone, IAEA, INDC(NDS)-0833, 2021). A site's number counts its element's sites in the structure's order.", "Spin–orbit coupling is left out, which can move the gradients at and beside Sn and Te. In our tests it moved some heavy elements' by next to nothing, and Bi's in Bi₂Se₃ by over half.", "The remaining notes are on the crystal's structure and ground state.", "The gap in r²SCAN is typically 20 to 30% too narrow, by our tests."], "caution": "Some of these results are doubtful; see the notes after them.", "values": {"sites": {"Mg": {"Vzz_1e21_V_per_m2": 0.28, "asymmetry": 0.86, "Vzz_axis": "at 74° to its shortest bond (to O)", "isotope": "25Mg", "quadrupole_coupling_size_MHz": 1.37, "highest_NQR_line_MHz": 0.37}, "Sn": {"Vzz_1e21_V_per_m2": -3.86, "asymmetry": 0.06}, "Te1": {"Vzz_1e21_V_per_m2": 0.142, "asymmetry": 0.0}, "Te2": {"Vzz_1e21_V_per_m2": 3.35, "asymmetry": 0.0}, "O1": {"Vzz_1e21_V_per_m2": 11.2, "asymmetry": 0.84, "isotope": "17O", "quadrupole_coupling_size_MHz": 6.92, "highest_NQR_line_MHz": 1.88}, "O2": {"Vzz_1e21_V_per_m2": -10.4, "asymmetry": 0.99, "isotope": "17O", "quadrupole_coupling_size_MHz": 6.46, "highest_NQR_line_MHz": 1.71}, "O3": {"Vzz_1e21_V_per_m2": -10.8, "asymmetry": 0.9, "isotope": "17O", "quadrupole_coupling_size_MHz": 6.7, "highest_NQR_line_MHz": 1.8}}}, "structure": {"cell": {"a": 8.748, "c": 4.696}, "sites": [["Mg", "3e", 0.3669, 0, 0], ["Sn", "3f", 0.6979, 0, 0.5], ["Te", "1a", 0, 0, 0], ["Te", "2d", "1/3", "2/3", 0.4879], ["O", "6g", 0.0937, 0.2105, 0.2246], ["O", "6g", 0.1227, 0.5845, 0.2639], ["O", "6g", 0.2211, 0.454, 0.7173]], "relaxed_in": "r²SCAN", "starting_structure": "a guess, made by putting other elements into another crystal's structure, and relaxing or resizing it with learned potentials"}, "ground_state": {"method": "r²SCAN", "program": "dft", "energy_above_hull_meV_per_atom": 0, "magnetic_order": "none"}, "notes_on_the_results": {"notes": ["Where the asymmetry is near 1, Vzz's sign and axis say little."]}, "run_times": {"this_property": ["r²SCAN single point with electric field gradients (27 atoms, 180 k-points): 11 s on 16 vCPUs (AMD EPYC)."]}}